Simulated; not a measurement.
{"formula": "CaY2O4", "space_group": "Cmcm", "property": "dielectric response", "method": {"name": "r²SCAN perturbation theory, at 0 K", "program": "dft", "known_error": "In our tests against measurements, in r²SCAN, electronic permittivities of main-group and closed-shell compounds were typically 4% too high (65 crystals), and static ones from 20 to 40 were 16% off (20, mostly measured at room temperature)."}, "notes": ["The indices and the reflectance, at normal incidence, hold well below the gap and above the vibrations, and the polarisability is by Clausius and Mossotti's relation. A single permittivity is a mean over directions, and the single index and the reflectance follow from the mean electronic permittivity. The principal indices are listed lowest first, and the birefringence is their spread.", "Tensors have x along a and y in the plane of a and b, and a Born tensor is that of the atom at its site's listed position, with a row for each direction of the field. An element's sites are numbered in the structure's order.", "The listed frequencies are harmonic, at Γ and transverse, with each degenerate set given once. Stability away from Γ wasn't calculated.", "The remaining notes are on the crystal's structure and ground state.", "The gap in r²SCAN is typically 20 to 30% too narrow, by our tests."], "caution": "The crystal's structure or ground state is in some doubt; see the notes after the results.", "values": {"static_permittivity": 26.6, "electronic_permittivity": 3.84, "ionic_permittivity": 22.8, "refractive_index": 1.96, "principal_refractive_indices": [1.91, 1.975, 1.996], "birefringence": 0.087, "reflectance_below_the_gap": 0.105, "electronic_polarisability_Å3_per_formula_unit": 11.5, "static_permittivity_tensor": [[18.4, 0, 0], [0, 16.7, 0], [0, 0, 44.8]], "electronic_permittivity_tensor": [[3.99, 0, 0], [0, 3.9, 0], [0, 0, 3.65]], "born_charges_e": [{"site": "Ca", "mean": 2.46, "tensor": [[2.52, 0, 0], [0, 2.54, 0], [0, 0, 2.32]]}, {"site": "Y", "mean": 3.72, "tensor": [[3.91, 0, 0], [0, 3.77, 0.31], [0, 0.37, 3.48]]}, {"site": "O1", "mean": -2.53, "tensor": [[-2.99, 0, 0], [0, -2.72, 0.6], [0, 0.51, -1.89]]}, {"site": "O2", "mean": -2.49, "tensor": [[-1.97, 0, 0], [0, -2.4, 0], [0, 0, -3.09]]}, {"site": "O3", "mean": -2.44, "tensor": [[-2.7, 0, 0], [0, -2.48, 0.04], [0, 0, -2.15]]}], "infrared_active_frequencies_cm-1": [47, 113, 135, 155, 205, 258, 275, 296, 300, 312, 326, 346, 377, 405, 451, 517, 555, 558], "permittivity_that_each_adds": [9.18, 0.0, 2.33, 0.22, 0.79, 0.07, 4.66, 1.92, 1.46, 0.14, 1.31, 0.42, 0.0, 0.01, 0.22, 0.0, 0.0, 0.02], "other_optical_frequencies_cm-1": [33, 108, 121, 125, 162, 165, 191, 227, 265, 280, 301, 317, 346, 355, 364, 371, 373, 392, 419, 493, 603], "highest_polar_longitudinal_frequency_cm-1": 615}, "structure": {"cell": {"a": 3.299, "b": 10.991, "c": 10.884}, "sites": [["Ca", "4c", 0, 0.1122, 0.25], ["Y", "8f", 0, 0.3677, 0.0745], ["O", "4a", 0, 0, 0], ["O", "4c", 0, 0.4673, 0.25], ["O", "8f", 0, 0.2673, 0.6133]], "relaxed_in": "r²SCAN", "starting_structure": "a calculated one from the Materials Project"}, "ground_state": {"method": "r²SCAN", "program": "dft", "energy_above_hull_meV_per_atom": 74, "magnetic_order": "none"}, "notes_on_the_results": {"notes": ["Of the 22.8 that the ions add to the mean permittivity, 9.18 comes from the vibration at 47 cm⁻¹ (kinetic energy 42% Y, 37% O and 21% Ca), 4.66 from that at 275 cm⁻¹ (76% O, 13% Y and 11% Ca) and 2.33 from that at 135 cm⁻¹ (43% Ca, 37% Y and 20% O). The polar vibrations' mean frequency, weighted by what each adds and taken over inverse squares, is 72 cm⁻¹.", "The lowest optical vibration's kinetic energy is 81% Y and 19% O, and the highest one's 90% O.", "The structure's symmetry forbids piezoelectricity.", "The remaining notes are on the crystal's structure and ground state.", "Another structure of this formula, one from the Materials Project in space group Fd-3m, lies 17 meV per atom below the crystal."]}, "run_times": {"this_property": ["r²SCAN DFPT Γ-point phonons, permittivity and Born charges with their ground state (14 atoms, 81 k-points, further k-points of its own for the field's response): 35 s on 16 vCPUs (AMD EPYC)."]}}